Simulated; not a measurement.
{"material": "amorphous Sn₇₁Ga₂₁In₈ oxide", "nominal_atomic_percent": {"Ga": 7.36, "In": 2.8, "O": 64.97, "Sn": 24.87}, "how_its_cells_were_made": "The learned potential PET-MAD-S 1.6 cooled 6 melts of about 99 atoms (starting temperature 3400 to 3700 K) at 74 to 81 K/ps, with its pressure corrected to DFT's, to 45% of their starting temperature, and then to 300 K in a few ps. VASP, in r²SCAN+rVV10 without spin, then relaxed each glass's atoms and volume at 0 K. Springs kept the hot anions from pairing. So fast a quench leaves more disorder than a real glass has, and the composition may really crystallise or unmix.", "cells": 6, "density": {"method": "The volume that VASP's r²SCAN+rVV10 gave after the learned potential's quench.", "known_error": "It was 4% from the measured density (root mean square) in 45 oxide glasses and dense films.", "g_per_cm3": 6.41}, "thermal_conductivity": {"method": "Calculated by the harmonic theory of Allen and Feldman, in r²SCAN+rVV10 without spin, by our plane-wave PAW DFT code. That relaxed each cell's atoms again at its volume, to 0.003 eV/Å, and found its force constants by perturbation theory, at 500 eV and Γ. They were interpolated to 4×4×4 wavevectors, with the long-ranged forces of the Born charges. A mode's diffusivity sums its couplings to the others by the heat flux, and we gave that sum's delta function a Gaussian's standard deviation of 1.1 meV, which is four spacings of the lower half of the modes. The modes have Bose–Einstein statistics, and the structure is frozen at every temperature. Anharmonicity, the long free paths of sound waves, any electrons' heat and a film's interfaces are left out.", "known_error": "It usually reads low, and it failed its check on films. For about 55 bulk oxide glasses at room temperature, it gave a median 0.8 of the measured value, and 0.65 to 1.1 for eight in ten. About a quarter of those were measured as diffusivities, which we multiplied by our own heat capacities. For 19 oxide and nitride films the median was 0.8 too, but that range was 0.5 to 1.6, and it predicted the changes between one laboratory's films no better than assuming none. In–Zn and In–Ga–Zn oxides read 0.45 to 0.75, and no oxide of Hf or Zr could be checked. Other temperatures are nearly unchecked, and the cold values can be much lower still, as Si₃N₄'s was at 100 K.", "numerical_tests": "In tests on three to fourteen oxide cells each, other k-points, a higher cutoff or HSE06 moved the value at 300 K by under 2%. Twice the atoms moved Al₂O₃'s by 2%, and SiO₂'s by −1 ± 8%. VASP's force constants, with our own sum, agreed within 3% in two cells.", "at_300_k_w_per_m_k": 0.841, "its_standard_error_over_the_cells": 0.01, "by_cell_at_300_k_w_per_m_k": {"1": 0.805, "2": 0.823, "3": 0.858, "4": 0.855, "5": 0.894, "6": 0.814}, "thermal_diffusivity_at_300_k_mm2_per_s": 0.338, "by_temperature_w_per_m_k": {"100 K": 0.447, "150 K": 0.601, "200 K": 0.71, "250 K": 0.787, "300 K": 0.841, "400 K": 0.909, "500 K": 0.946, "600 K": 0.969}}, "minimum_thermal_conductivity": {"method": "Cahill and Pohl's formula, for comparison, with the speeds of sound from Voigt's averages of VASP's r²SCAN+rVV10 elastic constants. For those a learned potential proposed how the ions follow a strain.", "known_error": "For about 75 oxides and nitrides, the value at 300 K was a median 1.0 times the measured one, and 0.7 to 1.6 for eight in ten. Such cells' Young's moduli average about a fifth under the measured ones, so the speeds are probably a tenth low.", "longitudinal_and_transverse_speeds_km_per_s": [5.44, 2.76], "at_300_k_w_per_m_k": 0.99, "at_high_temperature_w_per_m_k": 1.1}, "thermodynamics": {"method": "Our harmonic sums over the same r²SCAN+rVV10 modes of our DFT code, at constant volume.", "known_error": "They weren't checked against measurements. They leave out anharmonicity, expansion, the glass transition and the configurational entropy.", "heat_capacity_j_per_g_k": {"100 K": 0.16, "150 K": 0.241, "200 K": 0.305, "250 K": 0.353, "300 K": 0.388, "400 K": 0.434, "500 K": 0.46, "600 K": 0.475}, "vibrational_entropy_at_300_k_j_per_k_and_mole_of_atoms": 19.5, "zero_point_energy_mev_per_atom": 68.9}, "vibrations": {"method": "Our sums over the same harmonic r²SCAN+rVV10 modes and Allen–Feldman diffusivities of our DFT code, with the cells pooled. A participation ratio is 1 where all atoms share a mode's energy equally.", "known_error": "They weren't checked against measurements. In four cells of various glasses, VASP's wavenumbers agreed within about 5 cm⁻¹ (root mean square). So small a cell describes the lowest band poorly, and overstates a localised mode's participation ratio.", "columns": ["per cent of the modes", "their mean diffusivity in mm²/s", "per cent of the conductivity at 300 K", "their mean participation ratio at Γ", "per cent of the infrared intensity at Γ, by the Born charges of every cell"], "by_wavenumber_per_cm": {"0 to 50": [1.3, 1.033, 5.1, 0.18, 0.1], "50 to 100": [6.8, 0.544, 14.5, 0.27, 0.9], "100 to 150": [9.8, 0.464, 17.4, 0.32, 1.6], "150 to 200": [9.7, 0.417, 15.1, 0.39, 3.7], "200 to 250": [9.6, 0.334, 11.5, 0.41, 6.5], "250 to 300": [8.3, 0.267, 7.5, 0.39, 8.7], "300 to 350": [6.6, 0.234, 5.0, 0.35, 8.3], "350 to 400": [5.1, 0.186, 2.9, 0.27, 8.0], "400 to 450": [5.7, 0.215, 3.4, 0.25, 10.1], "450 to 500": [6.5, 0.262, 4.4, 0.28, 14.5], "500 to 550": [6.1, 0.281, 4.1, 0.28, 11.3], "550 to 600": [5.7, 0.266, 3.3, 0.26, 9.6], "600 to 650": [5.3, 0.244, 2.5, 0.25, 5.8], "650 to 700": [4.9, 0.216, 1.9, 0.2, 4.8], "700 to 750": [4.8, 0.147, 1.1, 0.15, 3.3], "750 to 800": [2.7, 0.065, 0.2, 0.08, 1.7], "800 to 850": [1.0, 0.027, 0.0, 0.03, 0.8], "850 to 900": [0.1, 0.003, 0.0, 0.02, 0.0], "900 to 950": [0.1, 0.005, 0.0, 0.02, 0.2]}}, "dielectric_response": {"method": "Perturbation theory in r²SCAN+rVV10 by our DFT code, on a shifted 2×2×2 mesh, with the ions' part from the harmonic modes at Γ. One soft mode can dominate that part in a cell, so these are medians over every cell.", "known_error": "These weren't themselves checked against measurements. In 356 oxide cells both constants were a median 2% above those of a method in VASP, whose static constant erred by about 25% against measured oxides. That one was 1.6 to 1.8 times too high for five of nine films with much La or Zr, and only 0.4 to 0.6 of the four highest measured constants, those of Nb₂O₅, SrTa₂O₆, LaLuO₃ and a bismuth borate.", "electronic_dielectric_constant": 4.23, "static_dielectric_constant": 14.4, "mean_born_charges_e": {"Ga": 3.11, "In": 3.38, "O": -2.07, "Sn": 4.12}}, "run_times": ["r²SCAN+rVV10 relaxation, perturbation theory with a field and Allen–Feldman sums in our DFT code, 6 runs (97 to 100 atoms): 589 to 818 s each on 16 vCPUs (AMD EPYC)."]}